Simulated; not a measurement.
{"formula": "TlLaGeSe4", "space_group": "Pbca", "property": "point defect", "of": {"defect": "N on Se's site", "site": ["Se", "8c", 0.0932, 0.6605, 0.7031]}, "method": {"name": "r²SCAN+rVV10 supercell at one k-point, searched from several starting structures in PBEsol, corrected for its size, and set against HSE06's band edges", "program": "VASP 6.6.1, with our DFT code for the band edges and the permittivity, and pydefect 0.10.1 for the correction", "known_error": "Twenty-four acceptors' levels were 0.26 eV from measured ones on average, and mostly too deep, and localised holes were up to 0.8 eV too deep; formation energies were 0.5 eV off for Schottky and Frenkel pairs, nearly all in halides, and a like calculation of neutral oxygen vacancies was 0.8 eV off."}, "notes": ["N₂ is taken as no richer than at 1000 K and 1 bar, and all else is at 0 K.", "The remaining notes are on the crystal's structure and ground state.", "The gap in r²SCAN+rVV10 is typically 20 to 30% too narrow, by our tests.", "With spin–orbit coupling a gap in r²SCAN+rVV10 is usually too narrow, so it needn't be nearer the real one than the gap without."], "caution": "Some of these results are doubtful; see the notes after them.", "values": {"host_band_gap_eV": 1.99, "stable_charges": [1, 0, -1], "transition_levels": [{"charges": "+1/0", "above_valence_band_eV": 0.15, "below_conduction_band_eV": 1.84}, {"charges": "0/-1", "above_valence_band_eV": 0.23, "below_conduction_band_eV": 1.76, "kind": "hole localised at the defect"}], "formation_energy_with_fermi_level_at_valence_band_top_eV": {"+1": 2.75, "0": 2.9, "-1": 3.12}, "formation_energy_with_fermi_level_in_mid_gap_eV": 2.13, "growth_for_these_energies": {"favours_the_defect": "most", "chemical_potentials_from_elements_at_0_K_eV": {"N": -1.03, "Se": -0.65}, "in_equilibrium_with": ["elemental Ge", "N₂ gas at 1000 K and 1 bar", "solid Tl₃GeSe₃ (structure by analogy)", "solid TlLa₅Se₈ from the Materials Project"]}, "unpaired_electrons": {"+1": 0, "0": 1, "-1": 0}, "capture_of_a_carrier": {"charge_before": 0, "captures": "electron", "zero_phonon_line_eV": 1.76, "relaxation_energy_eV": 0.73, "mean_phonon_energy_meV": 23, "huang_rhys_factor": null, "classical_barrier_to_nonradiative_capture_eV": 0.37, "emission_peak_if_radiative_eV": 1.03, "emission_width_at_300_K_eV": 0.47}}, "structure": {"cell": {"a": 7.132, "b": 19.116, "c": 11.54}, "sites": [["Tl", "8c", 0.1695, 0.1969, 0.2476], ["La", "8c", 0.2277, 0.0664, 0.8935], ["Ge", "8c", 0.2158, 0.1134, 0.5564], ["Se", "8c", 0.0331, 0.685, 0.0015], ["Se", "8c", 0.0726, 0.5844, 0.4069], ["Se", "8c", 0.0932, 0.6605, 0.7031], ["Se", "8c", 0.1232, 0.0047, 0.6411]], "relaxed_in": "r²SCAN+rVV10", "starting_structure": "a measured one from the Crystallography Open Database"}, "ground_state": {"method": "r²SCAN+rVV10", "program": "our DFT code", "energy_above_hull_meV_per_atom": 0, "magnetic_order": "none"}, "notes_on_the_results": {"notes": ["Charges from +1 to −1 were calculated, in a supercell of 112 atoms whose images lie 13.6 Å apart. There, at one mean-value k-point, away from Γ, VASP relaxed twelve defect structures with PBEsol, and then, with r²SCAN+rVV10, the best at each charge that the defect held. A relaxation stops, often at its first step in the second functional, once it is predicted to gain under 4 meV more in the first or 8 meV in the second, and that gain is counted. One that runs out of steps may have up to 50 meV left. The size correction (after Kumagai and Oba) uses a static permittivity taken as 14.4 to 19.1 by axis. In our DFT code's perturbation theory with r²SCAN a polar vibration is too near zero in frequency to fix the permittivity, and that vibration is taken as real and very soft. Of three sites it is on the one that is lowest at a charge of −1, by 0.19 and 0.39 eV in PBEsol. Its other charges were started only there, and on another site its levels may differ. Of the four sites that Se has, only three were calculated.", "Aligned by the mean electrostatic potential, HSE06's valence-band top lies 0.19 eV below r²SCAN+rVV10's, and its conduction-band bottom 0.18 eV above r²SCAN+rVV10's, whose gap is 1.61 eV with the supercell's settings. These values leave out spin–orbit coupling, which narrows the ground state's gap by 0.13 eV. Unless it is said below, a deep level stays put while those edges move, so its depth changes by that edge's shift.", "At the level (0/−1) the hole is localised on and around one N (one with 1 Ge and 2 La neighbours). Its energy is taken from the orbital that it empties, in the distorted cell with that orbital filled, since r²SCAN would spread it out, and moves with the valence-band top from r²SCAN to HSE06.", "At a charge of −1, it has 1 Ge at 1.83 Å and 2 La at 2.43 Å, where Se had 1 Ge at 2.35 Å and 2 La at 3.12 Å, and lies 0.8 Å off the site, and one Tl atom has moved 1.2 Å towards the defect's site. At a charge of +1, it has 1 Ge at 1.91 Å, 1 Se at 1.91 Å and 2 La at 2.58 to 2.80 Å, where Se had 1 Ge at 2.35 Å and 2 La at 3.12 Å, and lies 0.9 Å off the site, and one Se atom has moved 1.7 Å towards the defect's site. At a charge of 0 the defect has the localised hole. 46% of its orbital is on one N, with 26% on one Se nearby. The N's bond to Ge, of 1.83 Å, hardly changes, and its 2 bonds to La, of 2.43 Å, lengthen by between 0.02 and 0.13 Å. The N moves 0.19 Å relative to those neighbours. Farther out, one Tl at 2.70 Å moves most, by 0.99 Å outwards.", "At a charge of 0 the defect can capture an electron from the conduction-band bottom, which frees 1.76 eV. The atoms then move, by 16.9 amu^½ Å in mass-weighted distance, and give 0.73 eV to phonons, so the emission peaks at 1.03 eV. Of that relaxation, 0.10 eV is the correction for the cell's size, mostly for the ions' polarisation beyond it. The motion and its forces are only those within the cell. By the forces that set off that motion, the phonons' mean energy is 23 meV, and so the Huang–Rhys factor is 31. That makes the band 0.31 eV wide at half its height in the cold, and 0.47 eV at 300 K. The two states' parabolas cross 0.37 eV up, which is the classical barrier to capture without light. Any error in HSE06's gap passes into these energies. Stiff modes rule the phonons' mean energy, and far softer ones the atoms' motion, so that Huang–Rhys factor can't be trusted. In our tests in GaN, this method's emission peaks were 0.15 to 0.9 eV too low.", "At a charge of +1 at least one starting structure didn't settle, or rearranged the whole cell, and is left out.", "The charge 0 is stable by only 0.04 eV, which is within this method's error, so it may not be stable at all. Only the nearest neighbours are listed, so longer bonds may be left out.", "The remaining notes are on the crystal's structure and ground state.", "The ground state's band edges weren't searched for again with spin–orbit coupling, so its gap with that may be too wide."]}, "run_times": {"this_property": ["Our DFT code, r²SCAN single point (56 atoms, 6 k-points): 1.7 min on 4 vCPUs (Intel Xeon).", "Our DFT code, r²SCAN single point (56 atoms, 30 k-points): 59 s on 16 vCPUs (Intel Xeon).", "Our DFT code, r²SCAN single point with band energies, 5 runs (56 atoms): from 33 s (6 k-points, bands at 23 k-points) to 1.8 min (6 k-points, bands at 42 k-points) on 16 vCPUs, summing to 4.8 min.", "Our DFT code, HSE06 single point with band energies (56 atoms, 4 k-points, bands at 3 k-points): 17 min on 32 vCPUs (Intel Xeon).", "Our DFT code, r²SCAN DFPT Γ-point phonons, permittivity and Born charges with their ground state (56 atoms, 12 k-points, further k-points of its own for the field's response): 16 min on 16 vCPUs (Intel Xeon).", "pydefect, finite-size charge corrections, 14 runs: 2 to 8 s each on 4 vCPUs, summing to 41 s.", "Its runs, timed or not, include those on the perfect crystal, and any on an element, but not those behind its hull of competing phases."]}}